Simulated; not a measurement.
{"formula": "YPt2O6", "space_group": "P-31m", "property": "magnetic ground state among collinear orders", "method": {"name": "r²SCAN", "program": "dft", "known_error": "On oxides and halides that come out as metals without a U in our tests, it told rightly whether a magnet has a net moment or is an antiferromagnet in 25 of 44, and gave moments to 32 of 38 that have no magnetic order. Its competing phases and elements may have used any of our builds. Put on one zero, their energies agreed within 0.13 meV per atom in nine of ten, but about one magnetic run in fifty ended in another state."}, "notes": ["The moments are spins alone, and a site's is that within a sphere whose radius is about 0.4 of its atom's shortest bond.", "The values with spin–orbit coupling rest on a further run, with no atom moved and the spins started along c. All the others leave it out.", "Without a U, r²SCAN can turn an insulating oxide or halide with moments into a metal.", "r²SCAN can give a metal moments that are too large, or that the real one lacks, and can choose the wrong order."], "caution": "Some of these results are doubtful; see the notes after them.", "values": {"magnetic_order": "ferromagnetic", "kind_of_order_is_decided_in_this_method": true, "net_moment_μB_per_formula_unit": 0.99, "magnetisation_T": 0.1, "site_moments_μB": {"Pt": 0.16, "O": 0.1}, "spin_polarisation_at_fermi_level_percent": -89, "with_spin_orbit": {"sizes_of_spin_moments_μB": {"Pt": 0.09}, "net_spin_moment_μB_per_formula_unit": 0.54}, "without_it_on_the_same_k_points": {"sizes_of_spin_moments_μB": {"Pt": 0.16}, "net_spin_moment_μB_per_formula_unit": 0.98}, "list_of_orders": [{"order": "parallel spins", "energy_meV_per_magnetic_atom": 0}, {"order": "no moments", "energy_meV_per_magnetic_atom": 14.1}]}, "structure": {"cell": {"a": 5.212, "c": 4.793}, "sites": [["Y", "1a", 0, 0, 0], ["Pt", "2d", "1/3", "2/3", 0.5], ["O", "6k", 0.3546, 0, 0.2778]], "relaxed_in": "r²SCAN", "starting_structure": "a calculated one from the Alexandria database"}, "ground_state": {"method": "r²SCAN", "program": "dft", "energy_above_hull_meV_per_atom": 97}, "notes_on_the_results": {"notes": ["By their coarse meshes of k-points, the list's energies can be several meV off.", "The polarisation is averaged over about 0.1 eV, and is negative since it favours the minority spin.", "This is the lowest state found from 15 collinear starts. The list's distances and energies, per Pt, are from rougher runs with fewer k-points, on the structure relaxed from parallel spins. With the two compared states relaxed and with the full k-points, the best other state lies 16.4 meV per Pt higher.", "The Pt ions lie on a symmetry axis and, by a rough count from the net moment, may have their d level partly filled. Uniform strains that split it led to no clearly lower state, but no run started from a Jahn–Teller distortion that alternates from ion to ion. So r²SCAN could have missed a gap that needs such a distortion, or an order of the orbitals or charges.", "The majority spin has a gap of 2.31 eV, with the Fermi level within 0.05 eV of its lower edge.", "Spin–orbit coupling takes the ground state's density of states at the Fermi level from 0.57 to 0.82 per eV per atom. So large a change may come from a sharp peak, and is then unreliable."]}}